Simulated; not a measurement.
{"title": "Diffusion of Pt through IrSi, by Ir vacancies", "series": ["Guests in IrSi, on the Ir site", "Pt in silicides, on a metal's site"], "method": "Plane-wave PAW DFT in our DFT code, in a neutral periodic cell of the ideal crystal, of fixed size, at 0 K, with no zero-point energy or spin–orbit coupling. The learned potential PET-OMat-S 1.0 proposed starting structures, and gives none of the values. r²SCAN relaxed them with quicker settings: a 2×2×2 k-mesh, a smearing of 0.2 eV, coarser grids, larger cores for a host's late metals, and plane waves that fade out around 390 eV. r²SCAN's energies are single points at those structures, on a 6×6×5 mesh (interpolated from a coarser one) with that cutoff at 570 eV and a search for lower electronic and magnetic states, and are extrapolated from a smearing of 0.1 eV to none. PBEsol, RPBE and optB86b-vdW gave single points on the coarse mesh, with spin only where r²SCAN has moments and with those structures stretched to each one's own lattice, and take r²SCAN's correction for the mesh.", "search": "The potential found 14 forms and tried 65 paths between them. r²SCAN then made 15 relaxations, screened the saddles that could matter by single points, and made 13 climbing-image elastic bands, from bent starts. No saddle's vibrations were calculated. The search allows one vacancy, within 5.1 Å of the guest, and at most one host atom on a wrong site, so it leaves out clusters of vacancies. This is diffusion through the perfect lattice, while in a real film grain boundaries are often much faster.", "definitions": "The migration barrier is the highest saddle of the lowest path found on which the guest can travel without end, over the defect's lowest form. The pair has to travel as a whole, so the vacancy must also get round the guest, or leave it and come back. A binding energy is positive where the two attract. The activation energies are the highest saddle over the lone guest on its site, with and without the cost of making the vacancy, and hold at low temperature while few guests are paired. But where a vacancy costs less than the binding energy, most guests on these sites are paired in equilibrium, so the one with equilibrium vacancies counts from the pair, and equals the migration barrier. Clusters aren't allowed for. A guest that prefers another sort of site has to pay that difference too. A removed host atom goes to a reservoir at either of two limits. Each is where the host meets that pure element (face-centred cubic Ir; diamond-cubic Si) or, if that comes first, where the other element's vacancies cost nothing. Each method has its own limits, which are named as in r²SCAN. These are outer bounds, which ignore antisites, the host's other compounds and any that the guest would form. A relaxation volume is by how much the defect would swell the crystal at a fixed shape (which the bulk modulus also assumes), and directions are on the conventional cell's three axes.", "known_errors": "Against measurements, the main method's activation energies with equilibrium vacancies, taken at a pure element's chemical potential or midway between the two and not at these records' narrower limits, were 51% off on average (2.25 eV, and at worst 101% too high, for Mo in MoSi₂) for 10 cases in TiC, ZrC, NbC, NiAl, MoSi₂, TiSi₂, CoSi₂ and TiN, and 9 were too high. That misses our mark for the values. The other functionals erred alike. The cell's size and the search's limits explain a part. The rest, which wasn't tested, is probably that real samples are off stoichiometry, and diffuse by clusters of defects or along boundaries. So diffusion in a real film may be many decades faster. The barrier wasn't checked apart from the other terms. In tests, a final mesh 1.6 times as dense moved 9 barriers by 0.01 eV on average (0.4% of their size, and 0.03 eV at most), and 21 vacancies' formation energies by 0.03 eV on average (1.4% of their size, and 0.13 eV at most). Cells of twice the size moved 14 barriers by 0.09 eV on average (3.0% of their size, and 0.39 eV at most), and 12 vacancies' formation energies by 0.07 eV on average (2.3% of their size, and 0.29 eV at most). VASP in our DFT code's place moved 7 barriers by 0.01 eV on average (0.3% of their size, and 0.02 eV at most), and 4 vacancies' formation energies by 0.01 eV on average (0.3% of their size, and 0.02 eV at most). The search can miss a lower path or form. Of 53 routes that a test searched again, twice as hard and with other potentials, 4 ended with a saddle or a resting form over 0.1 eV lower, and 2 with one that much higher, by up to 23% of the barrier. Binding energies are less sure in proportion. The denser mesh moved 7 of them by 0.03 eV on average (9% of their size, and 0.06 eV at most), and the larger cells moved 10 by 0.04 eV (10%, and 0.14 eV at most).", "doubts": ["Some of these results are doubtful; see the notes after them."], "host": {"name": "IrSi", "structure": "MnP type", "space_group": "Pnma (62)", "r²SCAN lattice constants, Å": [5.54, 3.259, 6.265], "r²SCAN bulk modulus, GPa": 242, "supercell": "96 sites, at least 11.61 Å from their images", "formation energy, eV per atom": {"r²SCAN": -0.73, "PBEsol": -0.73, "RPBE": -0.66, "optB86b-vdW": -0.65}, "r²SCAN mean Bader charges, e": {"Ir": -1.32, "Si": 1.32}, "r²SCAN chemical potentials, in eV from the pure elements'": {"Ir-rich": {"Ir": 0.0, "Si": -1.46}, "Si-rich": {"Ir": -1.46, "Si": 0.0}}}, "values": {"migration barrier, eV": {"r²SCAN": 3.08, "PBEsol": 3.15, "RPBE": 2.76, "optB86b-vdW": 2.78}, "vacancy's formation energy, eV": {"against pure Ir": {"r²SCAN": 1.83, "PBEsol": 1.8, "RPBE": 1.65, "optB86b-vdW": 1.65}, "Ir-rich": {"r²SCAN": 1.83, "PBEsol": 1.8, "RPBE": 1.65, "optB86b-vdW": 1.65}, "Si-rich": {"r²SCAN": 0.37, "PBEsol": 0.34, "RPBE": 0.32, "optB86b-vdW": 0.36}}, "activation energy with equilibrium vacancies, eV": {"Ir-rich": {"r²SCAN": 4.88, "PBEsol": 4.92, "RPBE": 4.39, "optB86b-vdW": 4.42}, "Si-rich": {"r²SCAN": 3.42, "PBEsol": 3.47, "RPBE": 3.06, "optB86b-vdW": 3.12}}, "binding energy of the lowest pair, eV": {"r²SCAN": 0.03, "PBEsol": 0.02, "RPBE": 0.01, "optB86b-vdW": 0.02}, "activation energy at a fixed concentration of vacancies, eV": {"r²SCAN": 3.05, "PBEsol": 3.12, "RPBE": 2.74, "optB86b-vdW": 2.76}, "r²SCAN binding energy of a pair 4.48 Å apart, partly with the quicker settings, eV": 0.0, "the path's highest hop that moves the guest": {"in which": "the guest moves 1.98 Å", "its top over the lowest pair, eV": {"r²SCAN": 2.8, "PBEsol": 2.79, "RPBE": 2.55, "optB86b-vdW": 2.62}}, "directions": "That barrier is for travel along [0 1 0] or any equivalent. A vacancy that goes further than 5.1 Å from the guest wasn't tried, and might open more directions at that barrier.", "migration barrier in all three dimensions (an upper bound), eV": {"r²SCAN": 3.23, "PBEsol": 3.28, "RPBE": 2.89, "optB86b-vdW": 2.9}, "agreement": "r²SCAN, PBEsol, RPBE and optB86b-vdW put the migration barrier from 2.76 to 3.15 eV, a spread of 13% of r²SCAN's value."}, "rates": {"about": "Each is log₁₀ of a rate in s⁻¹, as ν exp(−E/kT) with that functional's energy. ν is 3 THz, the frequency in a sine-shaped well of the limiting hop's r²SCAN height, length and mass. That leaves out the entropy and the number of equivalent hops, which can add two or more decades, and an error of 0.1 eV is 0.75 decades at 400 °C.", "one pair's passages over the highest saddle": {"100 °C": {"r²SCAN": -29.1, "PBEsol": -30.0, "RPBE": -24.8, "optB86b-vdW": -25.1}, "400 °C": {"r²SCAN": -10.6, "PBEsol": -11.1, "RPBE": -8.2, "optB86b-vdW": -8.3}, "800 °C": {"r²SCAN": -2.0, "PBEsol": -2.3, "RPBE": -0.5, "optB86b-vdW": -0.6}}}, "the lowest form, in r²SCAN": {"form": "The guest is on a site of Ir, 0.03 Å from its centre. Empty site: Ir (4.3 Å from the guest).", "guest's nearest atoms' distances, Å": {"Si": [2.42, 2.45, 2.48, 2.49, 2.6, 2.6], "Ir": [2.8, 2.81, 2.98, 3.06]}, "guest's Bader charge, e": -1.16, "guest's Bader volume, Å³": 19.2, "guest's moment, μB": 0.0, "relaxation volume, Å³": -2.5, "atoms around the guest (x y z from it, Å)": "Si -0.99 -1.68 1.43; Si -1.07 1.73 1.37; Si -1.79 -0.03 -1.72; Si 1.02 0.04 2.28; Si 1.81 1.65 -0.88; Si 1.79 -1.67 -0.88; Ir -2.74 0.02 0.56; Ir 2.75 -0.01 0.55; Ir 0.03 1.56 -2.54; Ir 0.01 -1.68 -2.56; Ir 0.02 -3.34 0.01; Ir -0.06 3.36 -0.01"}, "the highest saddle, in r²SCAN": {"on a hop in which": "an atom of Ir moves 2.93 Å", "that atom's nearest atoms' distances, Å": {"Si": [2.29, 2.31, 2.5, 2.67], "Ir": [2.74]}, "guest's nearest atoms' distances, Å": {"Si": [2.4, 2.42, 2.52, 2.55, 2.58, 2.61], "Ir": [2.79, 2.85, 3.02, 3.03]}, "guest's Bader charge, e": -1.15, "guest's Bader volume, Å³": 19.2, "guest's moment, μB": 0.0, "relaxation volume, Å³": 2.8, "atoms around the guest (x y z from it, Å)": "Si -1.00 -1.60 1.50; Si -0.97 1.69 1.43; Si -1.81 0.01 -1.76; Si 1.80 -1.61 -0.83; Si 1.76 1.69 -0.86; Si 1.20 0.00 2.32; Ir -2.74 -0.02 0.53; Ir 2.80 0.05 0.57; Ir 0.02 -1.57 -2.58; Ir -0.01 1.66 -2.54; Ir 0.20 -3.23 0.04; Ir 0.03 3.35 0.02"}, "path": {"about": "Energies here are r²SCAN's with the quicker settings, over form A, which is the lowest with the final ones. These hops can be repeated without end, and each round advances the guest by 3.26 Å along [0 1 0] on average.", "forms": {"A": {"energy, eV": 0.0, "form": "The guest is on a site of Ir, 0.03 Å from its centre. Empty site: Ir (4.3 Å from the guest)."}, "B": {"energy, eV": 0.12, "form": "The guest is on a site of Ir, 0.07 Å from its centre. Empty site: Ir (3.2 Å from the guest)."}, "C": {"energy, eV": 2.58, "form": "The guest lies off the sites, 1.8 Å from the nearest. Empty sites: Ir (2.0 Å from the guest), Ir (2.0 Å from the guest)."}, "D": {"energy, eV": 0.02, "form": "The guest is on a site of Ir, 0.05 Å from its centre. Empty site: Ir (4.4 Å from the guest)."}, "E": {"energy, eV": 0.02, "form": "The guest is on a site of Ir, 0.01 Å from its centre. Empty site: Ir (4.5 Å from the guest)."}, "F": {"energy, eV": 0.1, "form": "The guest is on a site of Ir, 0.11 Å from its centre. Empty site: Ir (3.9 Å from the guest)."}, "G": {"energy, eV": 0.05, "form": "The guest is on a site of Ir, 0.09 Å from its centre. Empty site: Ir (4.4 Å from the guest)."}, "H": {"energy, eV": 0.01, "form": "The guest is on a site of Ir, 0.13 Å from its centre. Empty site: Ir (2.7 Å from the guest)."}}, "hops": [{"from": "A", "to": "B", "in which": "an atom of Ir moves 2.64 Å", "top, eV": 2.96}, {"from": "B", "to": "C", "in which": "the guest moves 1.98 Å", "top, eV": 2.77}, {"from": "C", "to": "B", "in which": "the guest moves 1.98 Å", "top, eV": 2.77}, {"from": "B", "to": "D", "in which": "an atom of Ir moves 2.63 Å", "top, eV": 3.01}, {"from": "D", "to": "E", "in which": "an atom of Ir moves 2.93 Å", "top, eV": 3.07}, {"from": "E", "to": "F", "in which": "an atom of Ir moves 2.62 Å", "top, eV": 2.98}, {"from": "F", "to": "G", "in which": "an atom of Ir moves 2.64 Å", "top, eV": 2.99}, {"from": "G", "to": "H", "in which": "an atom of Ir moves 2.94 Å", "top, eV": 3.07}, {"from": "H", "to": "G", "in which": "an atom of Ir moves 2.94 Å", "top, eV": 3.07}, {"from": "G", "to": "F", "in which": "an atom of Ir moves 2.64 Å", "top, eV": 2.99}, {"from": "F", "to": "E", "in which": "an atom of Ir moves 2.62 Å", "top, eV": 2.98}, {"from": "E", "to": "D", "in which": "an atom of Ir moves 2.93 Å", "top, eV": 3.07}, {"from": "D", "to": "B", "in which": "an atom of Ir moves 2.63 Å", "top, eV": 3.01}, {"from": "B", "to": "A", "in which": "an atom of Ir moves 2.64 Å", "top, eV": 2.96}]}, "notes_on_the_results": {"doubts": ["A host atom's hop limits the path, and atoms can take wrong sites well under its top. Cycles with two host atoms on wrong sites weren't tried, so the barrier is an upper bound."]}, "run_times": ["r²SCAN relaxation of the perfect supercell, in our DFT code (96 atoms): 40 s on 16 vCPUs (AMD EPYC).", "r²SCAN single points at the full cutoff, on the fine mesh with a search for lower electronic states, and on the coarse mesh, in our DFT code, 11 runs (95 to 96 atoms): 29 to 41 s each on one H100.", "single points in PBEsol, RPBE, optB86b-vdW, in our DFT code, 4 runs (95 to 96 atoms): 10 to 37 s each on one H100.", "relaxations of a reference crystal or molecule in each functional, in our DFT code, 8 runs (1 to 8 atoms): 8 to 105 s each on 8 vCPUs (AMD EPYC).", "a search for forms and paths with the learned potential PET-OMat-S 1.0, which only proposes structures (95 atoms): 603 s on 8 vCPUs (AMD EPYC).", "a stretch of the search for the lowest path, which is many r²SCAN relaxations and elastic bands, in our DFT code (95 atoms): 254 s on one H100.", "a search for single sites' forms with the learned potential PET-OMat-S 1.0, which only proposes structures, 2 runs (95 to 96 atoms): 94 to 237 s each on 4 vCPUs (AMD EPYC, Intel Xeon).", "r²SCAN relaxations of one site, in our DFT code, 2 runs (95 to 96 atoms): 48 to 61 s each on 8 vCPUs (AMD EPYC, AMD EPYC 9755)."]}